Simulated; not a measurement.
{"property": "binding of a point defect to a dislocation", "host": "GaP", "host_structure": "zinc-blende", "dislocation": "Lomer edge dislocation", "burgers_vector": "1/2⟨110⟩, 3.86 Å long", "line": "⟨110⟩", "glide_plane": "{001}", "core": "P core", "form": "5/7 ring (rings as seen along the line)", "defect": "In in place of P", "series": ["Substitutes for P, and its vacancy, at the Lomer edge dislocation (P core) in GaP, by defect", "In in place of P at the dislocations of GaP, by dislocation"], "definition": "The defect's energy in the perfect crystal less that at its best place found at the core, each over the same cell without it, so that a positive value means attraction. The defect is defined by the atoms added and removed, and may take any shape. The main value has the Fermi level at the middle of each method's own gap, and on each side the charge that HSE06 makes stable there, among those found. The cores' own bands keep their filling. The guest has left its site and is bonded to P, as when it changes places with a neighbour, both at the core and in the perfect crystal. No start had the guest and that neighbour far apart, which may be lower still.", "cell": "A periodic cell of 560 atoms, 15.4 Å long along the line, has two straight dislocations of opposite sign. Each lies 19 Å from the nearest other, and the cell was strained to cancel its mean stress, except along the line. The two cores are chemically unlike, and can carry opposite charges, which shifts each one's electrostatic potential. One dislocation takes the defect.", "method": "Plane-wave PAW DFT in our DFT code, at 0 K, with no vibrations or spin–orbit coupling. Every run has a cutoff of 330 eV (the middle of its fade, and below the program's default for many elements) and Gaussian smearing of 0.01 eV. r²SCAN relaxed the structures, at its own lattice. The values in HSE06 and a dielectric-dependent r²SCAN hybrid (10.7% exact exchange, which is 1/ε∞ in r²SCAN) are single points on those. Each supercell's energy follows our DFT code's search for lower electronic states, magnetic ones included. The reference is a perfect supercell of 576 atoms with the same length along the line. Forces are under 0.02 eV/Å, at the k-point (¼, ¼, ¼). Charged cells have Kumagai and Oba's correction, with r²SCAN's static permittivity (a mean of 11.4), and the two cells are aligned by the potential at the atoms farthest from the cores. A charge counts only where our own test finds its carriers bound to the defect, and not spread through the cell or along a core. A carrier that only a hybrid's own relaxation would trap is missed.", "search": "At the core the learned potential PET-MAD made 57 relaxations, from unlike sites and from random leaps. At each charge of the main search another learned potential relaxed 37 starts. DFT relaxed 48 structures: the lowest of those and some sites picked for their strain or bonding, and at other charges its own lowest and some with a bond opened, and some in which the guest had changed places with a neighbour, on selected bonds only. The perfect crystal was searched likewise, with 19 in DFT, some from such a change of places.", "known_errors": "This kind of calculation missed its small check against measurements. In Si, r²SCAN binds neutral O 44% and neutral B 90% more strongly than measured, and neutral Au 53% more weakly, though measurements average over sites. A weaker check of sites, mostly against images of nitride alloys, passed with 9 of 10: in eight cases in GaN, AlN and diamond (four from one experiment) r²SCAN puts the solute on the observed side of the core, as its size alone would, and in GaN it picks the dislocation that gathers more Al, but not the one that gathers more Mg. Binding energies in other hosts, and the charge levels, are unchecked. In 15 repeats, a cell with 1.8 times the atoms changed r²SCAN's binding by 0.025 eV (3%) on average, and by up to 0.08 eV (20%) for a charged dopant in GaAs. In 5, a longer line changed it by 0.016 eV (1%) on average. In 29 random cases, two searches from different seeds, one twice as wide and neither with exchanges of atoms, gave main values within 0.05 eV in 25. For a vacancy and an interstitial in SiC they differed by 0.6 and 0.7 eV (19 and 66%). In 6 cases the energy at some charge differed by over 0.1 eV, so the other charges and the levels are less sure. On 67 bindings in 14 semiconductors, r²SCAN in VASP differed by 0.024 eV (2%) on average, and at most by 0.18 eV (43%), for Cu in InP. That leaves out five in which VASP ended in another spin state, and those in which it gave no value. In 58 tests of r²SCAN, PBEsol and RPBE on small cells, these settings gave forces within 0.5% of those at 600 eV with the default cores.", "doubts": ["A charged defect's binding here includes the electrostatic potential of a charged line, which depends on the distance to the other core, and in a real crystal on its screening.", "Some of these results are doubtful; see the notes after them."], "charge": {"at_the_core": -2, "in_the_perfect_crystal": -1}, "binding_energy_eV": {"r²SCAN": 2.15, "HSE06": 2.09, "dielectric-dependent r²SCAN hybrid": 2.17}, "agreement": "All find attraction. They span 0.08 eV, or 4% of their mean size.", "by_charge": {"+3": {"r²SCAN at the core": "not calculated", "r²SCAN in the perfect crystal": "4 Ga at 2.65–2.84 Å, 1.0 μB, and metastable, as freeing carriers to a band gains 0.27 eV"}, "+2": {"r²SCAN at the core": "4 Ga at 2.58–2.83 Å, 0.0 μB, but not stable while the clean core is neutral, so the core itself may hold these carriers", "r²SCAN in the perfect crystal": "4 Ga at 2.54–2.88 Å, 0.0 μB, and metastable, as freeing carriers to a band gains 0.14 eV"}, "+1": {"r²SCAN at the core": "4 Ga at 2.57–2.73 Å, 1.0 μB, but not stable while the clean core is neutral, so the core itself may hold these carriers", "r²SCAN in the perfect crystal": "4 Ga at 2.64 Å, 3.0 μB"}, "0": {"r²SCAN at the core": "3 P + 1 Ga at 2.54–2.67 Å, 0.0 μB", "r²SCAN in the perfect crystal": "3 P + 1 Ga at 2.47–2.80 Å, 0.0 μB", "binding_eV": {"r²SCAN": 1.59, "HSE06": 1.62}}, "−1": {"r²SCAN at the core": "3 P + 1 Ga at 2.63–2.67 Å, 1.0 μB", "r²SCAN in the perfect crystal": "3 P + 1 Ga at 2.51–2.61 Å, 1.0 μB", "binding_eV": {"r²SCAN": 1.78, "HSE06": 1.78}}, "−2": {"r²SCAN at the core": "1 Ga + 3 P at 2.53–2.71 Å, 0.0 μB", "r²SCAN in the perfect crystal": "1 Ga + 3 P at 2.48–2.54 Å, 0.0 μB", "binding_eV": {"r²SCAN": 2.36, "HSE06": 2.38}}, "−3": {"r²SCAN at the core": "1 Ga + 3 P at 2.53–2.71 Å, 1.0 μB, but not stable while the clean core is neutral, so the core itself may hold these carriers", "r²SCAN in the perfect crystal": "not calculated"}}, "charge_levels": {"about": "Transitions between the charges that count, in eV above the perfect crystal's valence edge, so with no shallow, hydrogen-like ones. HSE06 has only the charges that r²SCAN makes stable, or nearly so, in or near its gap, at the core or in the crystal. The core's are given only within the window in which the clean core stays neutral, as judged by the clean array's bands and by opening a bond to trap two carriers.", "r²SCAN": {"crystal's_gap": 1.85, "in_the_perfect_crystal": {"+1/0": 0.39, "0/−1": 0.57, "−1/−2": 1.13}, "window": [0.34, 1.14], "at_the_core": {"0/−1": 0.39, "−1/−2": 0.55}, "binding_eV_with_the_Fermi_level_at_the_window's_ends": [1.54, 2.36]}, "HSE06": {"crystal's_gap": 2.23, "in_the_perfect_crystal": {"+2/+1": 0.09, "+1/0": 0.65, "0/−1": 0.85, "−1/−2": 1.41}, "window": [0.37, 1.59], "at_the_core": {"0/−1": 0.69, "−1/−2": 0.81}, "binding_eV_with_the_Fermi_level_at_the_window's_ends": [1.34, 2.38]}}, "structures_in_r²SCAN": {"about": "Of the main states. Atoms are given in Å from the guest, with z along the line, and at the core y normal to {001}. The crystal's nearest neighbours are 2.36 Å apart. A Löwdin charge depends on its basis, and suits only a comparison of the two places.", "clean_core": {"period_ang": 3.86, "in_7.71_ang_of_line": {"rings_of_3_4_5_or_7_atoms": {"5": 4, "7": 4}, "atoms_without_their_four_usual_neighbours": {"P bonded to 3 Ga and 1 P": 4}}, "shortest_and_longest_bonds_ang": {"Ga–P": [2.26, 2.55], "P–P": [2.24, 2.24]}, "least_and_greatest_bond_angle_deg": [94, 128]}, "at_the_core": {"ang_from_the_core's_middle": 3.4, "side": "away from the extra half-plane (stretched)", "clean_site's_Voronoi_volume_percent_over_the_crystal's": 8.7, "clean_site's_neighbours": {"Ga": 4}, "electron's_potential_energy_at_the_clean_site_over_the_far_atoms'_eV": -0.59, "nearest_atoms": "1 Ga + 3 P at 2.53–2.71 Å", "ang_off_its_site": 2.38, "host_atoms_that_moved_over_0.3_bonds": 1, "Lowdin_charge_e": 0.26, "moment_added_to_the_cell_muB": 0.0, "charge_correction_eV": 0.26, "shape": "The guest has left its site and is bonded to P, as when it changes places with a neighbour. The clean site is the one that it has left.", "atoms": ["In 0.00 0.00 0.00", "Ga 0.00 -1.61 -1.95", "P 0.00 -1.55 2.09", "P 2.36 1.34 0.10", "P -2.36 1.34 0.10", "Ga 0.00 -0.08 -3.76", "Ga 0.00 -0.10 3.95", "Ga 1.98 -2.96 -1.86", "Ga -1.98 -2.96 -1.86", "Ga 1.96 -2.99 2.00", "Ga -1.96 -2.99 2.00", "Ga 2.64 2.61 -1.87", "Ga -2.64 2.61 -1.87", "Ga 4.17 -0.20 0.06", "Ga -4.17 -0.20 0.07"]}, "in_the_perfect_crystal": {"nearest_atoms": "3 P + 1 Ga at 2.51–2.61 Å", "ang_off_its_site": 2.36, "host_atoms_that_moved_over_0.3_bonds": 1, "Lowdin_charge_e": 0.33, "moment_added_to_the_cell_muB": 1.0, "guest's_Hirshfeld_moment_muB": 0.23, "charge_correction_eV": 0.07, "shape": "The guest has left its site and is bonded to P, as when it changes places with a neighbour.", "atoms": ["In 0.00 0.00 0.00", "P 1.19 -0.83 2.04", "P 1.18 -0.82 -2.06", "P -2.38 -0.82 -0.01", "Ga -0.01 2.61 -0.02", "Ga -1.16 3.10 1.96", "Ga 2.29 3.10 -0.02", "Ga -1.15 3.13 -1.99", "Ga 1.13 -3.17 1.94", "Ga 0.00 0.01 3.89", "Ga -2.26 -3.16 -0.01", "Ga 1.13 -3.16 -1.96", "Ga 3.38 0.01 1.94", "Ga -3.39 0.01 1.94", "Ga 0.00 0.02 -3.91", "Ga 3.38 0.01 -1.97", "Ga -3.39 0.02 -1.97"]}}, "notes_on_the_results": {"doubts": ["So whatever happens over about 5 Å from a core may owe more to the cell than to a lone dislocation."]}, "run_times": ["r²SCAN relaxation of the host alone in the dipole's cell, with a search for lower electronic states, in our DFT code (560 atoms): 37 s on one H200.", "a search of a defect's sites and shapes, with the learned potential PET-MAD, 2 runs (560 to 576 atoms): 190 to 489 s each on 16 vCPUs (AMD EPYC, Intel Xeon).", "r²SCAN relaxation of the defect in the dipole's cell, with a search for lower electronic states, in our DFT code, 48 runs (560 atoms): 40 to 368 s each on one H100.", "relaxations with a learned potential, and not DFT, 12 runs (560 to 576 atoms): 3 to 8 s each on one shared H100.", "r²SCAN relaxation of the host after the guest has left, in the dipole's cell, with a search for lower electronic states, in our DFT code, 4 runs (560 atoms): 55 to 285 s each on one H100.", "HSE06 single point of the defect in the dipole's cell, with a search for lower electronic states, in our DFT code, 6 runs (560 atoms): 81 to 107 s each on one H100.", "HSE06 single point of the host alone in the dipole's cell, with a search for lower electronic states, in our DFT code (560 atoms): 84 s on one H200.", "r²SCAN relaxation of carriers that the clean core traps, in the dipole's cell, with a search for lower electronic states, in our DFT code, 2 runs (560 atoms): 68 to 69 s each on one H200.", "dielectric-dependent r²SCAN hybrid single point of the defect in the dipole's cell, with a search for lower electronic states, in our DFT code (560 atoms): 107 s on one H100.", "dielectric-dependent r²SCAN hybrid single point of the host alone in the dipole's cell, with a search for lower electronic states, in our DFT code (560 atoms): 104 s on one H200.", "r²SCAN relaxation of the host alone in the perfect supercell, with a search for lower electronic states, in our DFT code (576 atoms): 35 s on one H200.", "r²SCAN relaxation of the defect in the perfect supercell, with a search for lower electronic states, in our DFT code, 19 runs (576 atoms): 42 to 548 s each on one H100.", "HSE06 single point of the defect in the perfect supercell, with a search for lower electronic states, in our DFT code, 6 runs (576 atoms): 90 to 145 s each on one H100.", "HSE06 single point of the host alone in the perfect supercell, with a search for lower electronic states, in our DFT code (576 atoms): 79 s on one H200.", "dielectric-dependent r²SCAN hybrid single point of the defect in the perfect supercell, with a search for lower electronic states, in our DFT code (576 atoms): 119 s on one H100.", "dielectric-dependent r²SCAN hybrid single point of the host alone in the perfect supercell, with a search for lower electronic states, in our DFT code (576 atoms): 112 s on one H200."]}